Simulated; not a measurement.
{"material": "amorphous SiO₂/largely crystalline HfO₂ with an oxide layer of 75% Ta and 25% Zr", "family": "dipole layers between amorphous silica and largely crystalline hafnia", "design": {"dopant": "Zr", "codopant": "Ta", "share": 75}, "added_cations_1e14_per_cm2": {"Ta": 5.44, "Zr": 1.81}, "method": "Learned potentials made this structure. NEP89 quenched the two films, and PET-MAD relaxed them, and then, with every mass set to 25 u, melted the middle of the stack at 5000 K, held it at 3200 K for 4.5 ps, cooled it to 1400 K in 9 ps and then to 100 K, and relaxed it. r²SCAN at 500 eV (PAW, Γ point, dipole correction) then relaxed it for up to 12 steps, towards 0.12 eV/Å. Atoms tagged 0 stayed where the potentials put them, and those tagged 2 moved as one body. The undoped stacks' and crystalline oxides' values were calculated beforehand in the DFT code, with the same PAW files. A threshold shift is the vacuum step of a blank, which is the same stack with a layer of HfO₂, less this stack's.", "check_against_measurements": "This method missed its check: for six elements, differences between mean shifts were 0.32 V off, where 0.25 was allowed and predicting no change gives 0.44. That supports a large change's direction, and not its size. The other quantities are unchecked. No measured shift was compared for Zr.", "limits": "There is no silicon channel, gate metal or fixed charge, and the layer was put at the interface by hand. The potentials have no explicit long-range electrostatics. PET-MAD's energies favour large dipoles more than r²SCAN's do, so it probably exaggerates differences between layers. The slab's free faces can set its gap. The melt's height is fixed by an assumed volume for each oxide, which the added thickness mostly repeats.", "note": "This is one small glass. Its step scatters from glass to glass by 0.6 to 1.2 V, depending on the layer, so only the mean of many is a prediction. A state's shares are as the DFT code divides it among the atoms, and another division would give other shares.", "zero_of_the_shifts": "The blank only adds HfO₂ to HfO₂, which should shift nothing, yet its vacuum step lies 0.26 ± 0.05 V from that of the stack with no layer, for an unknown cause. So the zero of these shifts is unsure by about that much, and those from the blank were mostly more negative than the measured ones. This layer's mean shift is negative from the blank and positive from the stack with no layer, so the calculation doesn't show which way it moves a threshold.", "threshold_shift_of_all_cells_V": {"mean": -0.092, "standard_error": 0.071, "cells": 126, "mean_from_the_stack_with_no_layer": 0.18}, "r2SCAN": {"vacuum_step_hafnia_less_silica_eV": -1.707, "slab_gap_eV": 3.752, "highest_filled_state_shares": {"O": 0.95, "Si": 0.0, "Hf": 0.05, "Zr": 0.0, "Ta": 0.0}, "lowest_empty_state_shares": {"O": 0.4, "Si": 0.0, "Hf": 0.58, "Zr": 0.0, "Ta": 0.01}, "threshold_shift_V": 0.616, "largest_force_left_eV_per_angstrom": 0.33, "dopants": {"Ta": {"effective_coordination_number": 4.7, "oxygen_bond_angstrom": 1.911, "share_of_its_oxygens_on_Si": 0.15, "share_of_its_oxygens_on_Hf": 0.7}, "Zr": {"effective_coordination_number": 4.7, "oxygen_bond_angstrom": 2.07, "share_of_its_oxygens_on_Si": 0.0, "share_of_its_oxygens_on_Hf": 0.8}}, "Si_O_Si_bridges": 46, "oxygens_on_one_Si": 4, "O_O_bonds": 0}, "structure_from_the_learned_potentials": {"cell_angstrom": [10.5, 10.5, 30.0], "elements": "O O O Si O O Si Si O O O O O O Si O O Si Si O O O Si O O Si Si Si Si O O O Si Si O O O O O O O O O Si O Si O O O O O O Si Si Si O Si O Si O Si O O Si O Si Si O O O O O O O Hf Hf O O O Hf O O O Hf O Hf Hf O O O O Hf O Hf O O Hf O Hf O Hf O O Hf O Hf O O O O O O Hf O O O O Hf Hf Hf O O O O O Hf O Hf O O O Hf Hf Hf O O Hf O Hf O O O O O O O Zr O O O O Ta Zr O O O O Ta O Ta Ta O O O Ta O O O O O Ta", "tags": "010101000100110001111001111100000010100001110011001100111000000011110011212111122111122221111111211112222122122221112211222111121211211221221121111111111111111111111111111", "positions_angstrom": [[1.491, 1.993, 8.931], [2.663, 3.867, 10.574], [9.067, 2.102, 5.425], [4.82, 8.987, 12.116], [9.126, 8.83, 7.583], [1.36, 6.132, 11.006], [10.117, 4.784, 8.307], [3.852, 3.66, 6.594], [1.049, 8.034, 7.65], [4.888, 8.351, 10.597], [8.272, 7.332, 5.583], [5.706, 0.946, 8.152], [7.342, 2.134, 9.91], [0.223, 10.14, 9.173], [5.2, 6.271, 7.209], [8.322, 10.027, 5.388], [3.523, 3.583, 8.154], [0.597, 1.029, 9.91], [2.382, 3.798, 12.183], [0.732, 4.024, 12.276], [8.254, 8.573, 11.792], [2.605, 4.09, 5.682], [10.39, 8.672, 8.586], [1.486, 0.629, 11.208], [9.469, 6.165, 11.89], [8.428, 2.208, 11.147], [7.504, 9.98, 11.492], [0.119, 5.152, 11.28], [1.323, 4.971, 6.056], [8.034, 4.657, 5.779], [4.728, 7.453, 6.203], [4.507, 6.543, 8.656], [7.152, 0.854, 8.903], [3.943, 8.838, 6.499], [2.483, 8.116, 10.152], [4.949, 4.838, 6.504], [10.069, 4.601, 9.882], [9.481, 3.463, 7.603], [6.614, 1.457, 5.706], [8.233, 0.871, 7.684], [0.058, 4.29, 5.317], [7.294, 10.059, 9.872], [2.89, 2.299, 12.648], [3.896, 7.93, 9.354], [1.112, 4.947, 7.685], [1.286, 8.006, 6.037], [9.855, 1.91, 10.418], [3.715, 1.577, 10.227], [4.82, 10.1, 6.072], [6.773, 6.34, 7.47], [8.27, 3.56, 12.029], [9.797, 7.679, 9.729], [9.26, 3.594, 5.986], [5.319, 1.043, 6.562], [2.882, 2.76, 9.399], [4.891, 7.784, 13.276], [3.004, 1.011, 11.606], [9.29, 6.03, 7.668], [9.034, 8.709, 5.958], [0.013, 8.662, 5.309], [8.076, 6.075, 6.586], [2.578, 8.879, 5.649], [1.52, 6.485, 5.56], [8.101, 0.973, 6.062], [6.156, 9.846, 12.344], [1.683, 7.64, 11.455], [9.513, 7.722, 11.325], [0.348, 8.474, 11.84], [3.565, 8.89, 8.078], [4.25, 2.17, 6.166], [3.667, 10.159, 12.226], [8.21, 0.829, 12.032], [6.89, 5.311, 23.985], [1.046, 1.687, 18.703], [4.178, 5.548, 24.084], [3.831, 5.297, 20.383], [3.31, 9.469, 18.857], [2.805, 4.956, 18.604], [5.135, 3.362, 16.514], [4.295, 1.645, 24.124], [8.202, 0.196, 24.126], [7.245, 6.46, 16.318], [10.085, 3.743, 19.638], [9.052, 8.711, 20.092], [7.849, 3.812, 20.975], [6.96, 7.238, 23.298], [1.396, 3.504, 22.515], [5.257, 7.261, 24.517], [10.476, 3.428, 24.104], [4.576, 7.116, 17.267], [2.449, 6.394, 21.181], [1.031, 3.783, 18.128], [6.098, 8.795, 15.615], [4.57, 8.988, 20.378], [8.216, 1.286, 21.749], [5.554, 0.553, 16.971], [9.553, 9.018, 23.92], [3.294, 9.179, 21.964], [3.903, 5.106, 16.947], [5.293, 3.625, 20.674], [8.724, 2.25, 20.009], [8.019, 7.996, 24.691], [8.305, 6.121, 22.153], [9.168, 5.048, 23.678], [5.685, 1.894, 22.691], [4.217, 1.996, 20.738], [2.709, 2.054, 23.042], [4.888, 5.335, 22.27], [0.275, 5.557, 17.602], [2.324, 4.96, 23.521], [2.973, 10.437, 24.284], [8.477, 8.951, 22.209], [6.38, 3.816, 22.536], [4.903, 5.815, 14.986], [5.481, 0.282, 20.791], [2.7, 3.548, 20.92], [10.252, 6.708, 24.164], [4.168, 8.874, 23.754], [6.494, 6.971, 18.451], [4.451, 9.125, 16.889], [4.626, 3.595, 24.599], [5.486, 10.455, 24.244], [8.013, 3.235, 23.583], [10.188, 2.949, 16.805], [10.222, 7.156, 20.178], [9.051, 5.542, 20.327], [5.599, 5.064, 18.26], [9.38, 1.74, 23.461], [8.154, 5.42, 18.374], [0.2, 0.29, 24.071], [3.086, 8.333, 15.398], [7.032, 3.984, 17.318], [6.822, 0.055, 22.618], [1.349, 9.335, 15.838], [2.59, 0.735, 20.762], [2.871, 7.288, 23.98], [1.682, 0.158, 22.551], [0.869, 9.507, 17.724], [1.288, 6.765, 22.772], [5.793, 8.709, 22.351], [0.295, 1.814, 21.964], [0.017, 5.042, 22.045], [0.83, 8.734, 22.887], [4.952, 7.039, 19.988], [0.36, 9.889, 20.49], [2.391, 7.645, 12.881], [7.434, 10.27, 17.641], [8.432, 0.61, 16.103], [9.503, 2.74, 14.058], [8.463, 0.158, 19.318], [2.61, 3.18, 16.771], [3.24, 6.564, 14.187], [9.493, 6.626, 16.638], [10.44, 8.008, 15.618], [7.602, 7.275, 20.122], [3.065, 0.234, 16.442], [3.075, 4.99, 13.043], [8.436, 4.428, 13.891], [7.532, 2.419, 18.384], [4.008, 1.836, 16.978], [9.831, 1.696, 15.512], [8.394, 8.36, 17.904], [3.996, 1.898, 18.787], [2.436, 5.779, 15.631], [6.286, 7.077, 14.785], [9.585, 5.424, 14.927], [7.367, 6.134, 13.592], [5.907, 9.015, 18.516], [0.683, 0.525, 15.035], [7.433, 3.807, 15.304], [1.56, 0.001, 19.206]]}, "structure_after_r2SCAN": {"cell_angstrom": [10.5, 10.5, 30.0], "elements": "O O O Si O O Si Si O O O O O O Si O O Si Si O O O Si O O Si Si Si Si O O O Si Si O O O O O O O O O Si O Si O O O O O O Si Si Si O Si O Si O Si O O Si O Si Si O O O O O O O Hf Hf O O O Hf O O O Hf O Hf Hf O O O O Hf O Hf O O Hf O Hf O Hf O O Hf O Hf O O O O O O Hf O O O O Hf Hf Hf O O O O O Hf O Hf O O O Hf Hf Hf O O Hf O Hf O O O O O O O Zr O O O O Ta Zr O O O O Ta O Ta Ta O O O Ta O O O O O Ta", "tags": "010101000100110001111001111100000010100001110011001100111000000011110011212111122111122221111111211112222122122221112211222111121211211221221121111111111111111111111111111", "positions_angstrom": [[1.491, 1.993, 8.931], [2.68, 3.805, 10.53], [9.067, 2.102, 5.425], [4.926, 8.894, 12.068], [9.126, 8.83, 7.583], [1.468, 6.126, 11.018], [10.117, 4.784, 8.307], [3.852, 3.66, 6.594], [1.049, 8.034, 7.65], [4.992, 8.362, 10.514], [8.272, 7.332, 5.583], [5.706, 0.946, 8.152], [7.36, 2.119, 9.915], [0.237, 10.135, 9.141], [5.2, 6.271, 7.209], [8.322, 10.027, 5.388], [3.523, 3.583, 8.154], [0.632, 0.994, 9.892], [2.403, 3.683, 12.116], [0.77, 3.989, 12.224], [8.325, 8.56, 11.792], [2.605, 4.09, 5.682], [10.39, 8.672, 8.586], [1.516, 0.548, 11.174], [9.564, 6.157, 11.854], [8.485, 2.15, 11.115], [7.548, 9.946, 11.469], [0.211, 5.163, 11.242], [1.323, 4.971, 6.056], [8.034, 4.657, 5.779], [4.728, 7.453, 6.203], [4.507, 6.543, 8.656], [7.152, 0.854, 8.903], [3.943, 8.838, 6.499], [2.561, 8.132, 10.216], [4.949, 4.838, 6.504], [10.124, 4.599, 9.874], [9.481, 3.463, 7.603], [6.614, 1.457, 5.706], [8.233, 0.871, 7.684], [0.058, 4.29, 5.317], [7.329, 10.044, 9.851], [2.912, 2.199, 12.595], [3.929, 7.936, 9.348], [1.112, 4.947, 7.685], [1.286, 8.006, 6.037], [9.896, 1.877, 10.378], [3.73, 1.502, 10.182], [4.82, 10.1, 6.072], [6.773, 6.34, 7.47], [8.395, 3.506, 11.98], [9.856, 7.687, 9.745], [9.26, 3.594, 5.986], [5.319, 1.043, 6.562], [2.906, 2.705, 9.369], [5.088, 7.59, 13.091], [3.043, 0.901, 11.565], [9.29, 6.03, 7.668], [9.034, 8.709, 5.958], [0.013, 8.662, 5.309], [8.076, 6.075, 6.586], [2.578, 8.879, 5.649], [1.52, 6.485, 5.56], [8.101, 0.973, 6.062], [6.195, 9.847, 12.308], [1.787, 7.62, 11.526], [9.596, 7.717, 11.34], [0.436, 8.436, 11.892], [3.565, 8.89, 8.078], [4.25, 2.17, 6.166], [3.718, 10.051, 12.192], [8.268, 0.784, 12.004], [7.557, 4.847, 23.625], [1.456, 1.359, 18.539], [4.845, 5.084, 23.725], [4.508, 4.895, 19.992], [3.958, 9.11, 18.468], [3.4, 4.628, 18.258], [5.778, 3.011, 16.229], [4.962, 1.181, 23.764], [8.869, -0.268, 23.767], [7.934, 6.382, 16.109], [10.775, 3.428, 19.298], [9.772, 8.254, 19.765], [8.597, 3.307, 20.642], [7.627, 6.774, 22.938], [2.063, 3.04, 22.156], [5.924, 6.797, 24.158], [11.143, 2.964, 23.744], [5.477, 6.799, 16.64], [3.162, 5.983, 20.838], [1.619, 3.502, 17.764], [6.597, 8.653, 15.196], [5.188, 8.616, 20.018], [8.884, 0.823, 21.429], [6.181, 0.291, 16.787], [10.22, 8.554, 23.56], [3.945, 8.764, 21.616], [4.491, 4.709, 16.562], [6.016, 3.173, 20.262], [9.629, 1.744, 19.759], [8.686, 7.532, 24.331], [8.972, 5.657, 21.794], [9.835, 4.584, 23.318], [6.352, 1.43, 22.331], [4.869, 1.593, 20.376], [3.376, 1.59, 22.682], [5.556, 4.871, 21.91], [0.775, 5.229, 17.333], [2.991, 4.496, 23.162], [3.64, 9.973, 23.924], [9.144, 8.487, 21.849], [7.047, 3.352, 22.176], [5.243, 5.44, 14.597], [6.15, -0.136, 20.403], [3.416, 3.143, 20.595], [10.918, 6.244, 23.804], [4.835, 8.41, 23.394], [7.167, 6.6, 18.159], [5.091, 8.904, 16.58], [5.292, 3.131, 24.239], [6.153, 9.991, 23.884], [8.68, 2.771, 23.223], [10.952, 2.573, 16.381], [10.924, 6.692, 19.957], [9.711, 5.101, 19.991], [6.103, 4.743, 17.985], [10.047, 1.276, 23.101], [8.669, 4.973, 18.114], [0.868, -0.174, 23.712], [3.655, 8.041, 15.281], [7.577, 3.475, 17.298], [7.489, -0.409, 22.258], [1.951, 9.11, 15.376], [3.256, 0.32, 20.418], [3.538, 6.824, 23.62], [2.349, -0.306, 22.191], [1.54, 9.367, 17.265], [1.955, 6.301, 22.413], [6.46, 8.245, 21.991], [0.904, 1.388, 21.537], [0.696, 4.575, 21.706], [1.497, 8.27, 22.527], [5.571, 6.688, 19.586], [1.104, 9.408, 20.126], [2.508, 7.593, 12.96], [8.113, 10.037, 17.468], [9.089, 0.219, 15.878], [9.783, 2.41, 13.784], [9.239, -0.275, 19.108], [3.259, 2.897, 16.397], [3.581, 6.346, 14.02], [10.112, 6.422, 16.325], [11.089, 7.738, 15.278], [8.263, 6.884, 19.814], [3.725, -0.026, 15.96], [3.169, 4.859, 12.898], [8.838, 4.216, 13.815], [8.285, 1.835, 18.162], [4.619, 1.516, 16.626], [10.382, 1.356, 15.139], [9.192, 8.038, 17.681], [4.438, 1.52, 18.442], [2.915, 5.56, 15.55], [6.624, 6.812, 14.808], [10.14, 5.225, 14.613], [7.657, 5.777, 13.603], [6.597, 8.654, 18.154], [1.235, 0.258, 14.501], [8.116, 3.569, 15.403], [2.185, -0.313, 18.852]]}, "run_times": ["melt and quench of 2 cells with the learned potential PET-MAD, 64 runs (171 atoms): 2,105 to 7,622 s each on 4 vCPUs (AMD EPYC, Intel Xeon).", "r²SCAN relaxation, 127 runs (171 atoms): 131 to 678 s each on 16 vCPUs (AMD EPYC, Intel Xeon).", "HSE06 single point, 4 runs (171 atoms): 549 to 724 s each on 16 vCPUs (AMD EPYC)."]}